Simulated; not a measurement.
{"formula": "MnB4", "space_group": "P2_1/c", "property": "the elastic constants, and the bulk, shear and Young's moduli", "method": {"name": "small strains, starting from the crystal as relaxed in rev-vdW-DF2", "program": "VASP 6.6.1", "run_in": "rev-vdW-DF2", "as_run": ["VASP strained the relaxed crystal, in rev-vdW-DF2."], "in_general": "The cell is strained slightly along each independent direction, its atoms are relaxed, and the elastic constants are read from the stresses, in the ground state's own method and magnetic order. The moduli are Hill's means for a dense polycrystal at 0 K. They say how a perfect crystal gives at first, and nothing of when it yields or breaks. Our DFT code, VASP or ABINIT gives the forces and stresses, and our own scripts fit the constants to them. Outside our DFT code they also relax the atoms, and they correct VASP's stress for its cutoff."}, "notes": ["VASP strained the relaxed crystal, in rev-vdW-DF2."], "structure": {"cell": {"a": 5.43, "b": 5.346, "c": 5.463, "beta": 114.88}, "sites": [["Mn", "4e", 0.2293, 0.0004, 0.223], ["B", "4e", 0.1356, 0.6862, 0.3617], ["B", "4e", 0.1707, 0.1304, 0.8247], ["B", "4e", 0.3374, 0.6303, 0.1576], ["B", "4e", 0.3705, 0.1806, 0.6254]], "relaxed_in": "rev-vdW-DF2", "starting_structure": "a calculated one from the Materials Project"}, "values": {"bulk_modulus_in_GPa": 276, "shear_modulus_in_GPa": 239, "Young's_modulus_in_GPa": 557}, "notes_on_the_results": {"notes": ["Elastic constants in GPa (atoms relaxed under strains of about 2%, x along a and y in the plane of a and b): C₁₁ = 526, C₁₂ = 90.3, C₁₃ = 104, C₂₂ = 883, C₂₃ = 106, C₃₃ = 534, C₄₄ = 235, C₅₅ = 207, C₆₆ = 230, C₁₅ = 13.4, C₂₅ = 1.7, C₃₅ = −11.7, C₄₆ = −5.9.", "A polycrystal, by Hill's mean: bulk modulus 276 GPa, shear modulus 239 GPa, Young's modulus 557 GPa, Poisson's ratio 0.16."]}, "run_times": {"this_calculation": ["The learned potential PET-OMat, finite-difference Hessian to precondition DFT's relaxation, 8 runs (20 atoms): 11 to 15 s each on 4 vCPUs (AMD EPYC), summing to 1.7 min.", "VASP, rev-vdW-DF2 relaxation in a fixed cell for the elastic constants, 8 runs (20 atoms, 11×11×11 k-mesh): from 14 min (4 steps) to 67 min (5 steps) on 32 vCPUs, summing to 5.0 h.", "Together these used 161 vCPU-hours."]}}